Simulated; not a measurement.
{"formula": "Ca3Ag8Ga3", "space_group": "Immm", "property": "Bader charges", "method": {"name": "r²SCAN, with Bader's analysis of the density", "program": "our DFT code", "known_error": "In our tests on over 100 crystals, our DFT code's and VASP's mean charges of an element differed by 0.01 e in the median, and by about 0.3 e at most, in perchlorates, where our DFT code's match a calculation with all the electrons."}, "notes": ["Sites are numbered by element in the order of the structure's list, and are given only where an element's atoms differ by 0.05 e or more.", "A Bader charge is not an oxidation state: in a salt it's usually smaller, and in an alloy it also counts how the atoms share the space.", "Our own script averages the atoms' charges, and gives any maximum of the density on a bond between two like atoms of a non-metal or metalloid to those atoms.", "Electrons between the atoms, as in an electride, count as an atom's unless the density has a maximum there."], "structure": {"cell": {"a": 4.535, "b": 9.759, "c": 13.183}, "sites": [["Ca", "2a", 0, 0, 0], ["Ca", "4i", 0, 0, 0.3035], ["Ag", "8l", 0, 0.2893, 0.1239], ["Ag", "8l", 0, 0.3595, 0.3323], ["Ga", "2d", 0.5, 0, 0.5], ["Ga", "4h", 0, 0.2065, 0.5]], "relaxed_in": "r²SCAN", "starting_structure": "a calculated one from the Alexandria database"}, "values": {"mean_charges_e": {"Ca": 1.43, "Ag": -0.52, "Ga": -0.04}, "charges_of_unlike_sites_e": {"Ag1": -0.48, "Ag2": -0.56, "Ga1": -0.08, "Ga2": -0.02}, "mean_basin_volumes_Å3": {"Ca": 14.7, "Ag": 23.7, "Ga": 19.4}}, "ground_state": {"method": "r²SCAN", "program": "our DFT code", "energy_above_hull_meV_per_atom": 85, "magnetic_order": "none"}, "run_times": {"this_property": ["Our DFT code, r²SCAN single point with Bader charges (14 atoms, 324 k-points): 21 s on 16 vCPUs (Intel Xeon)."]}}